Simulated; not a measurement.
{"formula": "C13H10N2O4", "space_group": "P-1", "property": "orbital make-up of the electronic states", "method": {"name": "r²SCAN+rVV10, with Löwdin's projections of the states", "program": "our DFT code", "known_error": "In our tests on 61 crystals, our DFT code and VASP agreed within 0.05 eV on a centre and 1 point on a share nine times in ten, but another choice of orbitals often changes a share by 10 to 60% of itself, and typically moves a centre by 0.1 eV, or by 0.3 for an early metal's d and 0.7 for a metal's p."}, "notes": ["Our DFT code projects the states on free atoms' orbitals, made orthogonal by Löwdin's method, and our own script averages over energy, so counts and shares are approximate.", "A shell's centre is the mean energy of the middle 80% of its filled states, over all its element's atoms, and its marks are the means around their 10% and 90% points. Its count includes its share of the bonds, so a formally empty shell has one too.", "What a shell has below the lowest energy that is counted, as in the 2s bands of N, O and F, is left out, so its count can be short.", "Energies are from the valence-band top, and states are counted down to −12 eV. A shell may have gaps between its marks, so its centre is a mean and needn't be a level. Weight in a distant band can pull a mark far out, and the centre too.", "The shares of the highest filled and the lowest empty state are means over any states that are degenerate with them. Those within 0.3 eV can differ, since a flatter band nearby can outweigh that state.", "The rest of the states lies in shells that aren't named, such as most elements' outer s, or in no orbital, as between the atoms.", "The remaining notes are on the crystal's structure and ground state.", "In a crystal of molecules, the gap in r²SCAN+rVV10 was typically 35 to 45% narrower than by G₀W₀ in our tests."], "structure": {"cell": {"a": 7.515, "b": 8.141, "c": 9.144, "alpha": 102.4, "beta": 92.67, "gamma": 96.05}, "sites": [["C", "2i", 0.0079, 0.3807, 0.1311], ["C", "2i", 0.0741, 0.7452, 0.9878], ["C", "2i", 0.0955, 0.5151, 0.7783], ["C", "2i", 0.2425, 0.0076, 0.5539], ["C", "2i", 0.2468, 0.8496, 0.5858], ["C", "2i", 0.2614, 0.7736, 0.0194], ["C", "2i", 0.2831, 0.0324, 0.4125], ["C", "2i", 0.2803, 0.5359, 0.8094], ["C", "2i", 0.2888, 0.7164, 0.4747], ["C", "2i", 0.3237, 0.9008, 0.2973], ["C", "2i", 0.3246, 0.7427, 0.3335], ["C", "2i", 0.361, 0.9144, 0.1391], ["C", "2i", 0.3607, 0.6625, 0.9279], ["H", "2i", 0.0331, 0.4192, 0.6838], ["H", "2i", 0.152, 0.3921, 0.152], ["H", "2i", 0.2102, 0.1133, 0.6381], ["H", "2i", 0.2166, 0.8313, 0.6961], ["H", "2i", 0.2906, 0.5909, 0.4967], ["H", "2i", 0.3316, 0.0357, 0.1191], ["H", "2i", 0.3523, 0.6369, 0.2464], ["H", "2i", 0.3626, 0.4544, 0.7392], ["H", "2i", 0.5048, 0.9097, 0.1274], ["H", "2i", 0.5052, 0.6791, 0.9493], ["O", "2i", 0.0172, 0.982, 0.1621], ["O", "2i", 0.1808, 0.2942, 0.4697], ["O", "2i", 0.2075, 0.2017, 0.9366], ["O", "2i", 0.3689, 0.2537, 0.2976], ["N", "2i", 0.046, 0.1516, 0.9233], ["N", "2i", 0.2767, 0.2042, 0.3908]], "relaxed_in": "r²SCAN+rVV10", "starting_structure": "a measured one from the Crystallography Open Database"}, "values": {"filled_shells": {"C 2p": {"electrons_per_atom": 2.8, "centre_eV": -4.29, "lower_mark_eV": -9.2, "upper_mark_eV": -0.6}, "H 1s": {"electrons_per_atom": 0.7, "centre_eV": -5.14, "lower_mark_eV": -9.5, "upper_mark_eV": -2.6}, "O 2p": {"electrons_per_atom": 4.4, "centre_eV": -3.28, "lower_mark_eV": -8.1, "upper_mark_eV": -0.9}, "N 2p": {"electrons_per_atom": 1.9, "centre_eV": -7.58, "lower_mark_eV": -9.2, "upper_mark_eV": -6.1}}, "shares_within_0.3_eV_of_the_valence_band_top_percent": {"C 2p": 85, "O 2p": 11, "H 1s": 2, "the rest": 1}, "shares_within_0.3_eV_of_the_conduction_band_bottom_percent": {"O 2p": 39, "C 2p": 31, "N 2p": 26, "H 1s": 1, "the rest": 3}, "shares_of_the_highest_filled_state_percent": {"C 2p": 92, "O 2p": 5, "H 1s": 2, "the rest": 1}, "shares_of_the_lowest_empty_state_percent": {"O 2p": 37, "C 2p": 34, "N 2p": 25, "H 1s": 1, "the rest": 3}}, "ground_state": {"method": "r²SCAN+rVV10", "program": "our DFT code", "energy_above_hull_meV_per_atom": 443, "magnetic_order": "none"}, "notes_on_the_results": {"notes": ["The remaining notes are on the crystal's structure and ground state.", "Its volume ends 7% smaller than in the measured structure from which it began. The calculation leaves out thermal and zero-point expansion."]}, "run_times": {"this_property": ["Our DFT code, r²SCAN+rVV10 single point with density of states (58 atoms, 48 k-points, 392-point k-mesh for the density of states): 2.1 min on 16 vCPUs (AMD EPYC)."]}}